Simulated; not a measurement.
{"formula": "MgSnSb2", "space_group": "I-42d", "property": "spin–orbit splittings at the band edges", "method": {"name": "r²SCAN with spin–orbit coupling", "program": "dft", "known_error": "In our tests on 11 semiconductors with no atom heavier than tellurium, r²SCAN's split-off energies were typically 5% under the measured ones (in Carrier and Wei, arXiv:cond-mat/0403409), while its gaps are usually too narrow, and its spin splittings have had only one test against measurement (Sakano et al., arXiv:1205.3005)."}, "notes": ["The bands, and so the gap, were made self-consistent with spin–orbit coupling, with no atom moved.", "The remaining notes are on the crystal's structure and ground state.", "Without spin–orbit coupling, a narrow gap in r²SCAN+rVV10 of a compound of Sb, Te, Hg or Tl can be too wide as well as too narrow.", "With spin–orbit coupling a gap in r²SCAN+rVV10 is usually too narrow, so it needn't be nearer the real one than the gap without."], "structure": {"cell": {"a": 6.538, "c": 12.846}, "sites": [["Mg", "4a", 0, 0, 0], ["Sn", "4b", 0, 0, 0.5], ["Sb", "8d", 0.249, 0.25, 0.125]], "relaxed_in": "r²SCAN+rVV10", "starting_structure": "a calculated one, made by putting other elements into a structure from the Materials Project or the Crystallography Open Database and relaxing it with the learned potential PET-OMat"}, "values": {"r²SCAN_gap_without_the_coupling_eV": 0.82, "r²SCAN_gap_with_the_coupling_eV": 0.63, "valence_top_at": "Γ", "conduction_bottom_at": "Γ", "valence_split_off_energy_eV": 0.65, "valence_spin_splitting_meV": 1, "valence_spin_splitting_coefficient_α_eV_Å": 0.17, "conduction_spin_splitting_meV": 1, "conduction_spin_splitting_coefficient_α_eV_Å": 0.25}, "ground_state": {"method": "r²SCAN+rVV10", "program": "dft", "energy_above_hull_meV_per_atom": 23, "magnetic_order": "none"}, "notes_on_the_results": {"notes": ["Without the coupling, the valence edge at Γ has three levels within 89 meV. With it, the second pair of levels there lies 61 meV lower than the first, and the third 687 meV lower. That fits one threefold level which the crystal field has split, with a split-off energy of 653 meV, though the levels' orbitals weren't examined.", "Without the coupling, the conduction edge isn't a threefold level that lies clear of the other bands, so it gets no split-off energy.", "Spins at the valence edge: the band's two branches lie 1.4 meV apart. The edge lies 0.004 Å⁻¹ from Γ, where time reversal makes them meet, and under 1 meV higher than the band there. Near Γ they part by 2αk, with a linear coefficient α of 0.17 eV Å across [0 0 1] and next to nothing along it. The spins turn the opposite way to k as k goes round the point, in Dresselhaus's pattern. Their component along any one axis makes up at most 50% of their squared length, with each direction of k weighted by its splitting squared.", "Spins at the conduction edge: the band's two branches lie 1.2 meV apart. Near Γ they part by 2αk, with a linear coefficient α of 0.25 eV Å across [0 0 1] and next to nothing along it. The spins turn the opposite way to k as k goes round the point, in Dresselhaus's pattern. Their component along any one axis makes up at most 50% of their squared length, with each direction of k weighted by its splitting squared."]}, "run_times": {"this_property": ["r²SCAN single point, 2 runs (8 atoms): 7 s (32 k-points) and 18 s (147 k-points) on 4 vCPUs (Intel Xeon).", "r²SCAN single point with band energies, 2 runs (8 atoms, 75 k-points): 14 s (bands at 3 k-points) and 33 s (bands at 61 k-points) on 4 vCPUs (Intel Xeon).", "r²SCAN+SOC single point with band energies (8 atoms, 75 k-points, with a search for the band edges): 61 s on 16 vCPUs (AMD EPYC).", "Together these used 21 vCPU-minutes."]}}